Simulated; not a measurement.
{"formula": "OsO4", "space_group": "C2/c", "property": "relaxed structure and ground state", "method": {"name": "r²SCAN+D3", "program": "dft", "in_general": "The crystal is relaxed with density functional theory in a plane-wave PAW code, using r²SCAN+D3, with spin. That is r²SCAN, a meta-GGA functional, with the D3(BJ) correction for dispersion forces. DFT starts from a learned potential's guess (PET-MAD or PET-OMat) where that lies near the starting structure, and from the starting structure too where the guess goes far. A few collinear magnetic orders are tried wherever a moment survives, and the relaxation keeps the starting symmetry unless such an order lowers it. All this is at 0 K, for perfectly ordered crystals, without zero-point energy, spin–orbit coupling or a Hubbard U. D3 adds an attraction between pairs of atoms, whose strength goes by their elements and their numbers of neighbours. It is used with Becke–Johnson damping and without its three-body term. D4 has one, but its pair terms differ too, since they depend on charges and have other fitted numbers. In the binding between layers, chains or molecules, that difference outweighed the triples in about half of 38 crystals that we compared. For some elements the pairs' strength can change abruptly with the number of neighbours, which put steps of up to 75 meV per atom in the energies of their measured crystals as we scaled the cells. Such steps turned up with Cr, Mn, Fe, Co, Ni, Ge, Mo, Tc, Ru, Pd, In, Sn, W, Re, Tl and Pb, though seldom with some of them.", "caveats": ["An early structure has it in C2. This is the later one, in C2/c."]}, "structure": {"cell": {"a": 9.25, "b": 4.384, "c": 8.419, "beta": 116.58}, "sites": [["Os", "4e", 0, 0.2452, 0.25], ["O", "8f", 0.1174, 0.021, 0.4248], ["O", "8f", 0.119, 0.4693, 0.193]], "relaxed_in": "r²SCAN+D3", "starting_structure": "a calculated one from the Materials Project", "before_relaxation": {"space_group": "C2/c", "cell": {"a": 9.322, "b": 4.436, "c": 8.466, "beta": 116.43}, "sites": [["Os", "4e", 0, 0.2467, 0.25], ["O", "8f", 0.1172, 0.0232, 0.4252], ["O", "8f", 0.1192, 0.47, 0.1927]]}}, "values": {"volume_Å3_per_atom": 15.27, "density_g_per_cm3": 5.53, "formation_energy_eV_per_atom": -1.024, "band_gap_eV": 3.67, "least_direct_gap_eV": 3.74, "magnetic_order": "none"}, "notes_on_the_results": {"notes": ["Relaxed OsO₄: space group C2/c, 10 atoms in the primitive cell, 15.27 Å³ per atom, 5.53 g/cm³", "Neighbours: Os has 4 O at 1.70 Å [OsO₄ tetrahedron]. O1 has 1 Os at 1.70 Å. O2 has 1 Os at 1.70 Å.", "The strongest bonds, judged by their lengths, form separate OsO₄ groups, and the shortest contact between those is O–O at 2.97 Å.", "Formation energy: −1.024 eV per atom, from hcp Os (space group P6_3/mmc) and O₂ molecules.", "Magnetism: no moments survive from a start with parallel spins.", "Band gap (r²SCAN+D3): 3.67 eV, indirect, from the zone-boundary point k = (0.5, 0.5, −0.5) to the zone-boundary point k = (1, 0, 0). The least direct gap is 3.74 eV, at the zone-boundary point k = (1, 0, 0). Here k is in the reciprocal axes of the conventional cell."]}, "run_times": {"this_calculation": ["r²SCAN+D3 single point (10 atoms, 64 k-points, spin-polarised): 8 s on 4 vCPUs (Intel Xeon).", "r²SCAN+D3 relaxation (10 atoms, 64 k-points, 8 steps): 10 s on 4 vCPUs (Intel Xeon).", "r²SCAN+D3 relaxation (10 atoms, 288 k-points, 2 steps): 6 s on 16 vCPUs (Intel Xeon).", "r²SCAN+D3 single point with band energies (10 atoms, 64 k-points, bands at 140 k-points): 7 s on 16 vCPUs (Intel Xeon).", "r²SCAN+D3 single point with band energies, 2 runs (10 atoms, 64 k-points): 6 s (bands at 27 k-points) and 7 s (bands at 66 k-points) on 4 vCPUs (Intel Xeon).", "s-dftd3, D3 dispersion energies at several volumes (10 atoms): 1 s on 4 vCPUs (AMD EPYC).", "Together these used 5.6 vCPU-minutes."]}}